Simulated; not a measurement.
{"formula": "Sr2Mn2O5", "space_group": "Pbam", "property": "electric field gradients and quadrupole couplings", "method": {"name": "r²SCAN+U (U = 1.7 eV on Mn)", "program": "dft", "known_error": "In our tests on 74 crystals, none a known magnet or with a U, 83 quadrupole couplings lay typically 10% from the measured ones, but small ones can be far off, and in four salts with nearly degenerate d orbitals Fe's Mössbauer splittings were mostly 1.6 to 3 times too large."}, "notes": ["The gradients are for atoms at rest. Vzz is the tensor's principal value of largest size. A coupling is the size of eQVzz/h, for the isotope's tabulated quadrupole moment Q (Stone, IAEA, INDC(NDS)-0833, 2021). A site's number counts its element's sites in the structure's order.", "The gradients are those of the magnetic state, whose order, uneven filling of the orbitals or slight distortion can give a site a gradient or an asymmetry that the structure's symmetry forbids. Where it makes a site's atoms differ, the largest is given. An NQR line leaves out the hyperfine field of that order, which would split it.", "The remaining notes are on the crystal's structure and ground state.", "In our tests on oxides, the gap in r²SCAN with a U missed measured ones by 0.5 eV on average, and was about as often too wide as too narrow.", "r²SCAN+U can choose the wrong magnetic order, or give one to a crystal that really has none."], "caution": "The crystal's structure or ground state is in some doubt; see the notes after the results.", "values": {"sites": {"Sr": {"Vzz_1e21_V_per_m2": 3.46, "asymmetry": 0.56, "isotope": "87Sr", "quadrupole_coupling_size_MHz": 25.5, "highest_NQR_line_MHz": 4.14}, "Mn": {"Vzz_1e21_V_per_m2": 1.67, "asymmetry": 0.21, "Vzz_axis": "towards a neighbouring O", "isotope": "55Mn", "quadrupole_coupling_size_MHz": 13.3, "highest_NQR_line_MHz": 3.95}, "O1": {"Vzz_1e21_V_per_m2": 7.76, "asymmetry": 0.7, "isotope": "17O", "quadrupole_coupling_size_MHz": 4.8, "highest_NQR_line_MHz": 1.34}, "O2": {"Vzz_1e21_V_per_m2": 8.36, "asymmetry": 0.69, "isotope": "17O", "quadrupole_coupling_size_MHz": 5.17, "highest_NQR_line_MHz": 1.44}, "O3": {"Vzz_1e21_V_per_m2": 8.51, "asymmetry": 0.28, "isotope": "17O", "quadrupole_coupling_size_MHz": 5.27, "highest_NQR_line_MHz": 1.56}}}, "structure": {"cell": {"a": 5.518, "b": 10.771, "c": 3.816}, "sites": [["Sr", "4g", 0.2105, 0.1359, 0], ["Mn", "4h", 0.2369, 0.3793, 0.5], ["O", "2b", 0, 0, 0.5], ["O", "4g", 0.2111, 0.3961, 0], ["O", "4h", 0.0318, 0.7276, 0.5]], "relaxed_in": "r²SCAN+U (U = 1.7 eV on Mn)", "starting_structure": "a measured one from the Crystallography Open Database"}, "ground_state": {"method": "r²SCAN+U", "program": "dft", "energy_above_hull_meV_per_atom": 0, "magnetic_order": "antiferromagnetic"}, "notes_on_the_results": {"notes": ["By Löwdin's projections, Mn's d orbitals hold 5.09 electrons, and dxy + dx²−y² − (dxz + dyz)/2 − dz² is −0.33, with z along the axis of Vzz. These counts move charge from anions to cations, so they compare only between sites with like neighbours, and to about 0.03 electron. A positive imbalance makes Vzz more positive, but uneven p orbitals, which aren't counted, often outweigh it.", "The remaining notes are on the crystal's structure and ground state.", "The electrons with a U may settle in several states, and this is the lowest that a search found in this cell."]}, "run_times": {"this_property": ["r²SCAN+U single point with electric field gradients (36 atoms, 96 k-points, spin-polarised): 15 s on 16 vCPUs (AMD EPYC).", "r²SCAN+U single point (36 atoms, 96 k-points, spin-polarised): 37 s on 16 vCPUs (AMD EPYC).", "Together these used 14 vCPU-minutes."]}}